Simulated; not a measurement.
{"formula": "RbNiH3", "space_group": "P6_3/mmc", "property": "effective masses", "method": {"name": "r²SCAN without spin–orbit coupling or phonons, as the bare bands' conductivity masses, averaged over each edge's carriers at 300 K", "program": "The DFT code and BoltzTraP2 26.3.1", "known_error": "We have no test on magnets, whose masses depend strongly on the functional."}, "notes": ["A carrier's mass is the harmonic mean over directions.", "The distance to the next band is the least at one k-point, among the states within 0.1 eV of the edge.", "The masses are averaged over magnetic domains.", "Spin–orbit coupling splits a degenerate valence top, and can make the holes' density-of-states mass lighter.", "The moments are held in their order, which a real crystal may have lost at 300 K. Another order, even of nearly the same energy, can halve or double a heavy mass.", "The remaining notes are on the crystal's structure and ground state.", "r²SCAN can choose the wrong magnetic order, or give one to a crystal that really has none."], "caution": "Some of these results are doubtful; see the notes after them.", "structure": {"cell": {"a": 5.863, "c": 4.65}, "sites": [["Rb", "2c", "1/3", "2/3", 0.25], ["Ni", "2a", 0, 0, 0], ["H", "6h", 0.8803, 0.7606, 0.25]], "relaxed_in": "r²SCAN", "starting_structure": "a calculated one, made by putting other elements into a structure from the Materials Project or the Crystallography Open Database and relaxing it with the learned potential PET-OMat"}, "values": {"electron_mass_mₑ": 0.84, "electron_masses_by_direction_mₑ": {"in the ab plane": 3.4, "along c": 0.33}, "electron_density_of_states_mass_mₑ": 2.1, "effective_density_of_conduction_states_at_300_K_per_cm3": 7.8e+19, "distance_to_the_next_conduction_band_of_its_spin_eV": 0.0, "hole_mass_mₑ": 1.6, "hole_masses_by_direction_mₑ": {"in the ab plane": 8.9, "along c": 0.6}, "hole_density_of_states_mass_mₑ": 6.9, "effective_density_of_valence_states_at_300_K_per_cm3": 4.5e+20, "distance_to_the_next_valence_band_of_its_spin_eV": 0.0}, "ground_state": {"method": "r²SCAN", "program": "dft", "energy_above_hull_meV_per_atom": 0, "magnetic_order": "antiferromagnetic"}, "notes_on_the_results": {"notes": ["Two bands of one spin meet at the conduction bottom, to within 5 meV.", "Two bands of one spin meet at the valence top, to within 5 meV.", "The gap of these bands, 1.21 eV, is well under HSE06's, 2.93, but HSE06 can overstate the gaps of such compounds, so either may be the nearer.", "The magnetic cell is twice as large as the crystal's primitive cell. That folds the bands, so the next band can be the same one, brought from another wavevector.", "The remaining notes are on the crystal's structure and ground state.", "Without a U, the gap in r²SCAN of a compound with moments on an open d shell can be several times too narrow."]}, "run_times": {"this_property": ["r²SCAN single point with band energies, 7 runs (20 atoms, 144 k-points, spin-polarised): from 10 s (bands at 1 k-point) to 65 s (bands at 320 k-points) on 16 vCPUs, summing to 3.1 min.", "BoltzTraP2, band interpolation and Boltzmann transport (20 atoms, 16 bands, 620 irreducible k-points): 23 s on 4 vCPUs (AMD EPYC).", "Together these used 52 vCPU-minutes."]}}